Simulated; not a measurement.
{"formula": "BaCuIn4", "space_group": "Cmcm", "property": "plasma frequency and Fermi velocity", "method": {"name": "r²SCAN", "program": "The DFT code and BoltzTraP2 26.3.1", "known_error": "In our tests on 28 metals, its plasma frequencies missed the measured ones by 13% in the median and were mostly too high, most of all in the magnets Fe and FeSn, at 1.7 and 2.6 times the measured."}, "notes": ["BoltzTraP2 interpolated the bands from 5800 irreducible k-points. The sums over the Fermi surface are at 300 K, without spin–orbit coupling. The plasma frequency is Drude's, unscreened. All electrons are taken to have one mean free path λ, which isn't calculated. Correlations that make electrons heavier are left out."], "structure": {"cell": {"a": 4.642, "b": 17.645, "c": 7.534}, "sites": [["Ba", "4c", 0, 0.382, 0.25], ["Cu", "4c", 0, 0.7264, 0.25], ["In", "4a", 0, 0, 0], ["In", "4c", 0, 0.5765, 0.25], ["In", "8f", 0, 0.1893, 0.0536]], "relaxed_in": "r²SCAN", "starting_structure": "a calculated one from the Alexandria database"}, "values": {"plasma_frequency_eV": 4.64, "rms_fermi_velocity_1e5_m_per_s": 7.99, "resistivity_times_mean_free_path_1e-16_ohm_m2": 19.6, "lowest_plasma_frequency_eV": 4.2, "highest_plasma_frequency_eV": 5.08, "resistivity_times_mean_free_path_along_best_axis_1e-16_ohm_m2": 17.2, "resistivity_times_mean_free_path_along_worst_axis_1e-16_ohm_m2": 23.2}, "ground_state": {"method": "r²SCAN", "program": "dft", "energy_above_hull_meV_per_atom": 79, "magnetic_order": "none"}, "notes_on_the_results": {"notes": ["The plasma frequency is 5.08 eV along a, 4.61 along c and 4.20 along b, with a root mean square of 4.64. On their own k-mesh, these sums have 0.33 states per eV and atom at the Fermi level.", "The resistivity times λ is 17.2 × 10⁻¹⁶ Ω m² along a, 19.2 along c and 23.2 along b, with a harmonic mean of 19.6."]}, "run_times": {"this_property": ["r²SCAN single point with band energies, 15 runs (12 atoms, 160 k-points): from 13 s (bands at 56 k-points) to 72 s (bands at 1,450 k-points) on 16 vCPUs (AMD EPYC), summing to 9.9 min.", "BoltzTraP2, band interpolation and Boltzmann transport, 5 runs (12 atoms, 7 bands): from 5 s (56 irreducible k-points) to 31 s (2,100 irreducible k-points) on 4 vCPUs (AMD EPYC), summing to 58 s.", "BoltzTraP2, band interpolation and Boltzmann transport (12 atoms, 7 bands, 5,800 irreducible k-points): 2.3 min on 32 vCPUs (AMD EPYC).", "Together these used 3.9 vCPU-hours."]}}